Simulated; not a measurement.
{"formula": "Ru2TiSi", "space_group": "Fm-3m", "property": "cell", "units": {"volume": "Å³ per atom", "a": "Å"}, "notes": ["A calculated cell leaves out zero-point and thermal expansion, unless its method names them.", "The starting structure is a calculated one from the Materials Cloud three-dimensional crystals database, as copied in the data set Massive Atomic Diversity, with 4 atoms in the primitive cell.", "A method without structure_from relaxed the crystal itself. Its time sums all of its runs on this crystal, with any search of magnetic orders. A method with structure_from starts from that ground state, whose runs its time leaves out, and so does one with relaxed_again_from, which then relaxes the crystal by its own method. Runs on elements and free atoms, which many crystals share, are mostly left out too. Machines differ, so like runs' times can differ severalfold. K-points are counted before symmetry."], "calculated": {"learned potentials": [{"method": "MACE-MPA-0 (a learned potential that was trained on PBE), at its own relaxed structure and not DFT's", "program": "UPET 0.3.1; MACE 0.3.16; ASE 3.30", "calculation": "a look by learned potentials", "values": {"volume": 13.46}, "vCPU_hours": 0.24, "longest_run": "The learned potentials MACE-MPA-0, PET-MAD, PET-OMat and PET-OMATPES, relaxation in each (2 atoms): 41 s on 4 vCPUs (AMD EPYC)", "time_is_shared_with": ["PET-MAD", "PET-OMATPES", "PET-OMat"]}, {"method": "PET-MAD (a learned potential that was trained on r²SCAN), at its own relaxed structure and not DFT's", "program": "UPET 0.3.1; MACE 0.3.16; ASE 3.30", "calculation": "a look by learned potentials", "values": {"volume": 13.24}, "vCPU_hours": 0.24, "longest_run": "The learned potentials MACE-MPA-0, PET-MAD, PET-OMat and PET-OMATPES, relaxation in each (2 atoms): 41 s on 4 vCPUs (AMD EPYC)", "time_is_shared_with": ["PET-OMATPES", "PET-OMat", "MACE-MPA-0"]}, {"method": "PET-OMat (a learned potential that was trained on PBE), at its own relaxed structure and not DFT's", "program": "UPET 0.3.1; MACE 0.3.16; ASE 3.30", "calculation": "a look by learned potentials", "values": {"volume": 13.47}, "vCPU_hours": 0.24, "longest_run": "The learned potentials MACE-MPA-0, PET-MAD, PET-OMat and PET-OMATPES, relaxation in each (2 atoms): 41 s on 4 vCPUs (AMD EPYC)", "time_is_shared_with": ["PET-MAD", "PET-OMATPES", "MACE-MPA-0"]}, {"method": "PET-OMATPES (a learned potential that was trained on r²SCAN), at its own relaxed structure and not DFT's", "program": "UPET 0.3.1; MACE 0.3.16; ASE 3.30", "calculation": "a look by learned potentials", "values": {"volume": 13.28}, "vCPU_hours": 0.24, "longest_run": "The learned potentials MACE-MPA-0, PET-MAD, PET-OMat and PET-OMATPES, relaxation in each (2 atoms): 41 s on 4 vCPUs (AMD EPYC)", "time_is_shared_with": ["PET-MAD", "PET-OMat", "MACE-MPA-0"]}], "the local density approximation": [{"method": "LDA", "program": "our DFT code", "values": {"volume": 12.82, "a": 5.897}, "vCPU_hours": 0.048, "longest_run": "Our DFT code, LDA relaxation (4 atoms, 16×16×16 k-mesh, 4 steps): 5 s on 4 vCPUs (AMD EPYC)"}], "GGAs": [{"method": "AM05", "program": "VASP 6.6.1", "values": {"volume": 13.02, "a": 5.927}}, {"method": "BLYP", "program": "our DFT code", "values": {"volume": 14.04, "a": 6.078}, "vCPU_hours": 0.051, "longest_run": "Our DFT code, BLYP relaxation (4 atoms, 16×16×16 k-mesh, 4 steps): 7 s on 4 vCPUs (AMD EPYC)"}, {"method": "PBE", "program": "VASP 6.6.1", "values": {"volume": 13.47, "a": 5.996}}, {"method": "PBE", "program": "our DFT code", "values": {"volume": 13.48, "a": 5.997}, "vCPU_hours": 0.044, "longest_run": "Our DFT code, PBE relaxation (4 atoms, 16×16×16 k-mesh, 4 steps): 5 s on 4 vCPUs (AMD EPYC)"}, {"method": "PBEsol", "program": "our DFT code", "values": {"volume": 13.08, "a": 5.937}, "vCPU_hours": 0.051, "longest_run": "Our DFT code, PBEsol relaxation (4 atoms, 16×16×16 k-mesh, 4 steps): 7 s on 4 vCPUs (AMD EPYC)"}, {"method": "PBEsol", "program": "VASP 6.6.1", "values": {"volume": 13.08, "a": 5.938}}, {"method": "revPBE", "program": "our DFT code", "values": {"volume": 13.63, "a": 6.02}, "vCPU_hours": 0.048, "longest_run": "Our DFT code, revPBE relaxation (4 atoms, 16×16×16 k-mesh, 4 steps): 6 s on 4 vCPUs (AMD EPYC)"}, {"method": "RPBE", "program": "our DFT code", "values": {"volume": 13.7, "a": 6.029}, "vCPU_hours": 0.05, "longest_run": "Our DFT code, RPBE relaxation (4 atoms, 16×16×16 k-mesh, 4 steps): 7 s on 4 vCPUs (AMD EPYC)"}], "GGAs with dispersion forces": [{"method": "BEEF-vdW", "program": "VASP 6.6.1", "values": {"volume": 13.53, "a": 6.004}}, {"method": "optB86b-vdW", "program": "VASP 6.6.1", "values": {"volume": 13.3, "a": 5.97}}, {"method": "optB88-vdW", "program": "VASP 6.6.1", "values": {"volume": 13.5, "a": 6}}, {"method": "PBE+D3", "program": "our DFT code", "values": {"volume": 13.07, "a": 5.935}, "vCPU_hours": 0.048, "longest_run": "Our DFT code, PBE+D3 relaxation (4 atoms, 16×16×16 k-mesh, 4 steps): 5 s on 4 vCPUs (AMD EPYC)"}, {"method": "rev-vdW-DF2", "program": "VASP 6.6.1", "values": {"volume": 13.31, "a": 5.972}}, {"method": "revPBE+D3", "program": "our DFT code", "values": {"volume": 12.85, "a": 5.902}, "vCPU_hours": 0.049, "longest_run": "Our DFT code, revPBE+D3 relaxation (4 atoms, 16×16×16 k-mesh, 4 steps): 5 s on 4 vCPUs (AMD EPYC)"}, {"method": "rVV10", "program": "VASP 6.6.1", "values": {"volume": 13.72, "a": 6.033}}, {"method": "vdW-DF-cx", "program": "VASP 6.6.1", "values": {"volume": 13.16, "a": 5.95}}, {"method": "vdW-DF2", "program": "VASP 6.6.1", "values": {"volume": 14.32, "a": 6.119}}, {"method": "vdW-DF3-opt2", "program": "VASP 6.6.1", "values": {"volume": 13.28, "a": 5.967}}], "meta-GGAs": [{"method": "LAK", "program": "VASP 6.6.1", "values": {"volume": 13.59, "a": 6.014}}, {"method": "MS2", "program": "VASP 6.6.1", "values": {"volume": 13.18, "a": 5.952}}, {"method": "OFR2", "program": "VASP 6.6.1", "values": {"volume": 13.13, "a": 5.945}}, {"method": "revTPSS", "program": "VASP 6.6.1", "values": {"volume": 13.13, "a": 5.944}}, {"method": "r²SCAN", "program": "our DFT code", "values": {"volume": 13.23, "a": 5.96}, "vCPU_hours": 0.058, "longest_run": "Our DFT code, r²SCAN single point (4 atoms, 6×6×6 k-mesh, spin-polarised, light settings): 8 s on 4 vCPUs (AMD EPYC 7R43)"}, {"method": "r²SCAN", "program": "VASP 6.6.1", "values": {"volume": 13.23, "a": 5.959}}, {"method": "r²SCAN", "program": "ABINIT 10.8.3", "values": {"volume": 13.29, "a": 5.968}}, {"method": "r²SCAN+D3", "program": "our DFT code", "values": {"volume": 13.05, "a": 5.933}, "vCPU_hours": 0.05, "longest_run": "Our DFT code, r²SCAN+D3 relaxation (4 atoms, 16×16×16 k-mesh, 4 steps): 6 s on 4 vCPUs (AMD EPYC)"}, {"method": "r²SCAN+D4", "program": "our DFT code", "values": {"volume": 13.15, "a": 5.948}, "vCPU_hours": 0.046, "longest_run": "Our DFT code, r²SCAN+D4 relaxation (4 atoms, 16×16×16 k-mesh, 4 steps): 6 s on 4 vCPUs (AMD EPYC)"}, {"method": "r²SCAN+rVV10", "program": "our DFT code", "values": {"volume": 13.15, "a": 5.947}, "vCPU_hours": 0.06, "longest_run": "Our DFT code, r²SCAN+rVV10 relaxation (4 atoms, 16×16×16 k-mesh, 4 steps): 4 s on 16 vCPUs (AMD EPYC)"}, {"method": "r²SCAN-L", "program": "VASP 6.6.1", "values": {"volume": 13.38, "a": 5.983}}, {"method": "SCAN", "program": "VASP 6.6.1", "values": {"volume": 13.1, "a": 5.941}}], "hybrid functionals": [{"method": "B3LYP", "program": "our DFT code", "values": {"volume": 13.54, "a": 6.006}, "vCPU_hours": 0.26, "longest_run": "Our DFT code, B3LYP single point with band energies (4 atoms, 7×7×7 k-mesh, bands at 1 k-point): 13 s on 16 vCPUs (AMD EPYC)"}, {"method": "HSE06", "program": "our DFT code", "values": {"volume": 13.07, "a": 5.936}, "vCPU_hours": 0.27, "longest_run": "Our DFT code, HSE06 single point (4 atoms, 5×5×5 k-mesh, spin-polarised): 12 s on 16 vCPUs (AMD EPYC)"}, {"method": "HSE06", "program": "VASP 6.6.1", "values": {"volume": 13.07, "a": 5.936}}, {"method": "HSE06+D3", "program": "our DFT code", "values": {"volume": 12.6, "a": 5.863}, "vCPU_hours": 0.36, "longest_run": "Our DFT code, HSE06+D3 single point (4 atoms, 432 k-points, spin-polarised): 20 s on 16 vCPUs (AMD EPYC)"}, {"method": "HSEsol", "program": "our DFT code", "values": {"volume": 12.83, "a": 5.9}, "vCPU_hours": 0.4, "longest_run": "Our DFT code, HSEsol single point (4 atoms, 5×5×5 k-mesh, spin-polarised): 32 s on 16 vCPUs (Intel Xeon)"}, {"method": "PBE0", "program": "our DFT code", "values": {"volume": 13.08, "a": 5.936}, "vCPU_hours": 0.33, "longest_run": "Our DFT code, PBE0 single point (4 atoms, 5×5×5 k-mesh, spin-polarised): 14 s on 16 vCPUs (AMD EPYC)"}, {"method": "r²SCAN0", "program": "our DFT code", "values": {"volume": 12.95, "a": 5.917}, "vCPU_hours": 0.36, "longest_run": "Our DFT code, r²SCAN0 relaxation (4 atoms, 5×5×5 k-mesh, 4 steps): 32 s on 16 vCPUs (Intel Xeon)"}, {"method": "r²SCANh", "program": "our DFT code", "values": {"volume": 13.11, "a": 5.941}, "vCPU_hours": 0.24, "longest_run": "Our DFT code, r²SCANh single point (4 atoms, 5×5×5 k-mesh, spin-polarised): 11 s on 16 vCPUs (AMD EPYC)"}]}}